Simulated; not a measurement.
{"formula": "RbGe3TaO9", "space_group": "P-6c2", "property": "elastic stiffness", "method": {"name": "r²SCAN, from the stresses under strains of about 1% with the atoms relaxed, at 0 K", "program": "dft", "known_error": "In our tests of r²SCAN on semiconductors and insulators without moments, the bulk modulus was typically 6% from the measured one (167 crystals), and the shear modulus 4%, mostly too high (57)."}, "notes": ["The constants are the independent ones, in Voigt's notation, with x along a and y in the plane of a and b.", "The first three moduli are a polycrystal's, as Hill's means of Reuss's and Voigt's bounds, and they give the sound speeds and the Debye temperature. The hydrostatic bulk modulus is a single crystal's, in the limit of zero pressure. The minimum conductivity is Cahill's estimate of what vibrations alone would carry in the same solid fully disordered, at high temperature, and isn't the crystal's.", "An elastically stable crystal can still have unstable vibrations.", "The values leave out spin–orbit coupling.", "The remaining notes are on the crystal's structure and ground state.", "In a wide-gap oxide of Ti, V, Nb, Ta, Mo or W, the gap in r²SCAN is typically 0 to 15% below the measured edge of absorption, by our tests."], "values": {"bulk_modulus_GPa": 73.0, "shear_modulus_GPa": 39.6, "young_modulus_GPa": 101, "poisson_ratio": 0.27, "elastically_stable": true, "elastic_constants_GPa": {"C11": 118, "C12": 27.2, "C13": 54.9, "C33": 170, "C44": 33.1}, "density_g_per_cm3": 4.73, "hydrostatic_bulk_modulus_GPa": 70.3, "bulk_modulus_bounds_GPa": [70.3, 75.6], "shear_modulus_bounds_GPa": [38.8, 40.3], "universal_anisotropy_index": 0.26, "bulk_over_shear_modulus": 1.84, "young_moduli_along_x_y_z_GPa": [99.5, 99.5, 129], "linear_compressibilities_along_x_y_z_per_TPa": [6.17, 6.17, 1.9], "longitudinal_sound_speed_km_per_s": 5.16, "transverse_sound_speed_km_per_s": 2.89, "mean_sound_speed_km_per_s": 3.22, "debye_temperature_K": 382, "minimum_lattice_thermal_conductivity_W_per_m_K": 0.97}, "structure": {"cell": {"a": 7.071, "c": 10.194}, "sites": [["Rb", "2a", 0, 0, 0], ["Ge", "6k", 0.4539, 0.0441, 0.25], ["Ta", "2c", "1/3", "2/3", 0], ["O", "6k", 0.4031, 0.2641, 0.25], ["O", "12l", 0.1059, 0.4355, 0.1104]], "relaxed_in": "r²SCAN", "starting_structure": "a measured one from the Crystallography Open Database"}, "ground_state": {"method": "r²SCAN", "program": "dft", "energy_above_hull_meV_per_atom": 7, "magnetic_order": "none"}, "run_times": {"this_property": ["r²SCAN relaxation in a fixed cell for the elastic constants, 5 runs (28 atoms, 48 k-points): from 16 s (2 steps) to 38 s (6 steps) on 16 vCPUs (AMD EPYC), summing to 2.1 min."]}}